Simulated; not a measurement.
{"formula": "Zr9Mo4B", "space_group": "P6_3/mmc", "property": "surface energy and work function", "of": {"face": "(1 0 -1 0)", "terminations": ["2 Zr, with 2 Zr at 0.60 Å beneath it as cut", "2 Zr, with B at 0.55 Å beneath it as cut"]}, "method": {"name": "r²SCAN on a slab", "program": "dft", "known_error": "In our r²SCAN tests, work functions were 0.2 eV too low on average and up to 0.7 (37 faces of 16 crystals), and five elements' mean surface energies within 21% of measurement; compounds' are untested."}, "notes": ["The surface stress is rough: in our test on one face of a metal, it went from 0.8 to 1.9 N/m with the mesh and the thickness.", "The cut breaks 35.1 Zr–Zr (3.18 to 3.37 Å), 8.1 Zr–B (2.56 to 3.09 Å) and 5.4 Zr–Mo (2.91 Å) bonds per nm², for the two new faces together.", "The slab's two sides differ, so its energy and stress are their means, and any pair of numbers is in the order of the terminations.", "The slab is bare and stoichiometric. A learned potential (PET-OMat) chose its cut and starting positions, from which r²SCAN relaxed it, with its middle held. A reconstruction may have been missed, and no other thickness was tried."], "values": {"mean_surface_energy_J_per_m2": 2.02, "work_function_eV": [3.29, 3.45], "mean_tensile_surface_stress_averaged_over_directions_N_per_m": 0.8, "outer_atoms_move_out_from_slab_middle_A": [{"Zr": -0.2}, {"Zr": -0.32}]}, "structure": {"cell": {"a": 8.635, "c": 8.569}, "sites": [["Zr", "6h", 0.5399, 0.0798, 0.25], ["Zr", "12k", 0.2032, 0.4064, 0.0558], ["Mo", "2a", 0, 0, 0], ["Mo", "6h", 0.8907, 0.7814, 0.25], ["B", "2c", "1/3", "2/3", 0.25]], "relaxed_in": "r²SCAN", "starting_structure": "a calculated one from the Materials Project", "slab": {"atoms": 56, "thickness_A": 15.0, "surface_cell": {"a": 8.57, "b": 8.64, "gamma": 90.0}}}, "ground_state": {"method": "r²SCAN", "program": "dft", "energy_above_hull_meV_per_atom": 35, "magnetic_order": "none"}, "notes_on_the_results": {"notes": ["Another cut of this face gives 2.01 J/m², as the mean of its two sides.", "Another cut of this face gives 2.0 J/m²."]}, "run_times": {"this_property": ["The learned potential PET-OMat, first guess at the structure, which DFT may not use (28 atoms): 11 s on 4 vCPUs (Intel Xeon).", "The learned potential PET-OMat, screening and relaxations of candidate slabs, 4 runs: from 90 s (at most 167 atoms, 2 faces) to 5.7 min (at most 112 atoms, 11 faces) on 16 vCPUs (AMD EPYC), summing to 11 min.", "r²SCAN relaxation in a fixed cell, 3 runs (cell with vacuum): from 1.7 min (56 atoms, 25 k-points, 6 steps) to 5.3 min (112 atoms, 15 k-points, 10 steps) on 16 vCPUs, summing to 10 min.", "r²SCAN relaxation in a fixed cell, 4 runs (cell with vacuum): from 6 s (56 atoms, 25 k-points, 6 steps) to 13 s (112 atoms, 9 k-points, 8 steps) on one H100 GPU, summing to 42 s.", "r²SCAN single point, 3 runs: from 6.1 min (28 atoms, 441 k-points) to 12 min (28 atoms, 420 k-points) on 4 vCPUs (Intel Xeon), summing to 28 min.", "r²SCAN single point, 2 runs: 10 s (112 atoms, 28 k-points, cell with vacuum) and 10 s (56 atoms, 240 k-points) on one H100 GPU.", "r²SCAN single point, 8 runs: from 19 s (28 atoms, 392 k-points) to 6.0 min (112 atoms, 20 k-points, cell with vacuum) on 16 vCPUs, summing to 20 min.", "Together these used 13 vCPU-hours and 62 s of an H100.", "These runs were for 7 cuts of its faces together."]}}